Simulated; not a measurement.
{"formula": "RbNaNi2Cl8", "space_group": "R-3", "property": "relaxed structure and formation energy", "method": {"name": "r²SCAN+U+rVV10 (U = 2.4 eV on Ni)", "program": "dft", "known_error": "On oxides and halides with a U in our tests, it missed measured formation enthalpies by 0.03 eV per atom and volumes by 2% on average. Its competing phases and elements may have used any of our builds. Put on one zero, their energies agreed within 0.13 meV per atom in nine of ten, but about one magnetic run in fifty ended in another state."}, "notes": ["A learned potential took the relaxation's first steps, and DFT finished it. No distortion of lower symmetry was looked for, except any that an order of spins or orbitals brings, so the crystal may be unstable against one.", "The hull is built from a list of measured and predicted phases of these elements, in the same method. Most of those were relaxed by a learned potential and then loosely by DFT, which in a few left the potential's cell as it was.", "The energies of the metals with a U, and of O₂, F₂ and Cl₂, each have a shift that is fitted to measured formation enthalpies.", "A label such as Cl1 counts that element's sites, in the structure's order.", "The formation energy is relative to bcc Rb, bcc Na, Ni's fitted energy and Cl₂'s fitted energy.", "Our list of phases has no other structure of this formula, so none was compared.", "Its gap is called direct or indirect in the zone of the magnetic cell, which is twice as large as the crystal's primitive cell and folds its bands.", "In our tests on five chlorides and bromides, the gap in r²SCAN with a U was up to 1.5 eV too narrow.", "r²SCAN+U+rVV10 can choose the wrong magnetic order, or give one to a crystal that really has none."], "caution": "Some of these results are doubtful; see the notes after them.", "structure": {"cell": {"a": 6.317, "c": 26.943}, "sites": [["Rb", "3a", 0, 0, 0], ["Na", "3b", 0, 0, 0.5], ["Ni", "6c", 0, 0, 0.2519], ["Cl", "6c", 0, 0, 0.3317], ["Cl", "18f", -0.0035, 0.3553, 0.4395]], "relaxed_in": "r²SCAN+U+rVV10 (U = 2.4 eV on Ni)", "before_relaxation": {"source": "a calculated one from the Alexandria database", "space_group": "R-3", "cell": {"a": 6.51, "c": 28.418}, "sites": [["Rb", "3a", 0, 0, 0], ["Na", "3b", 0, 0, 0.5], ["Ni", "6c", 0, 0, 0.2509], ["Cl", "6c", 0, 0, 0.3271], ["Cl", "18f", 0.0062, 0.3599, 0.4391]]}}, "values": {"formation_energy_eV_per_atom": -1.096, "energy_above_hull_meV_per_atom": 177, "band_gap_eV": 1.5, "gap_is_direct": false, "least_direct_gap_eV": 1.55, "density_g_per_cm3": 2.73, "volume_Å3_per_atom": 25.86, "magnetic_order": "antiferromagnetic", "kind_of_order_is_decided_in_this_method": true, "net_moment_μB_per_formula_unit": 0.0, "dimensions_of_bonding": 3, "is_polar": false, "nearest_neighbours_Å": {"Ni–Cl": 2.15, "Na–Cl": 2.78, "Rb–Cl": 3.5}, "neighbours": {"Rb": "12 Cl (6 at 3.50 and 6 at 3.65 Å) [RbCl₁₂ cuboctahedron]", "Na": "6 Cl at 2.78 Å [NaCl₆ octahedron]", "Ni": "4 Cl (1 at 2.15 and 3 at 2.16 Å) [NiCl₄ tetrahedron]", "Cl1": "1 Ni at 2.15 Å and 3 Rb at 3.65 Å", "Cl2": "1 Ni at 2.16 Å, 1 Na at 2.78 Å and 1 Rb at 3.50 Å"}, "lowest_mixture_of_other_formulas": [{"formula": "NiCl2", "space_group": "R-3m", "share_of_atoms": 0.5, "formation_energy_eV_per_atom": -1.039, "structure_is_from": "the Materials Project"}, {"formula": "RbCl3", "space_group": "Pnma", "share_of_atoms": 0.333, "formation_energy_eV_per_atom": -1.216, "structure_is_by_analogy": true}, {"formula": "NaCl", "space_group": "Fm-3m", "share_of_atoms": 0.167, "formation_energy_eV_per_atom": -2.091, "structure_is_from": "the Materials Project"}], "energy_above_that_mixture_meV_per_atom": 177}, "notes_on_the_results": {"notes": ["Through its 6 Cl, Na shares corners with 6 Ni. Through its 4 Cl, Ni shares corners with 3 Na. That count leaves out Rb.", "Occupations of the d shells' natural orbitals, out of 1 for each spin, with U = 2.4 eV on Ni: Ni, majority 1.00 × 5 and minority 1.00 × 2, 0.41, 0.40 × 2.", "The electrons with a U may settle in several states, and this is the lowest that a search found in this cell."]}, "run_times": {"relaxation_and_ground_state": ["The learned potential PET-OMat, first guess at the structure, which DFT may not use (12 atoms): 13 s on 4 vCPUs (AMD EPYC).", "r²SCAN+U+rVV10 single point, 5 runs (12 atoms, spin-polarised): from 16 s (32 k-points) to 22 s (25 k-points, light settings) on 4 vCPUs (Intel Xeon), summing to 96 s.", "r²SCAN+U+rVV10 single point, 12 runs (spin-polarised): from 11 s (24 atoms, 16 k-points, light settings) to 95 s (24 atoms, 100 k-points) on 16 vCPUs (Intel Xeon), summing to 5.0 min.", "r²SCAN+U+rVV10 search for the lowest filling of the orbitals (12 atoms, 16 k-points, spin-polarised, light settings): 2.0 min on 4 vCPUs (Intel Xeon).", "r²SCAN+U+rVV10 search for the lowest filling of the orbitals (24 atoms, 6 k-points, spin-polarised, light settings): 21 s on 16 vCPUs (Intel Xeon).", "r²SCAN+U+rVV10 relaxation (12 atoms, 32 k-points, spin-polarised, 6 steps): 14 s on 16 vCPUs (Intel Xeon).", "r²SCAN+U+rVV10 single point (12 atoms, 25 k-points, light settings): 34 s on 4 vCPUs (Intel Xeon).", "r²SCAN+U+rVV10 single point with band energies, 3 runs (24 atoms, 100 k-points, spin-polarised): from 68 s (bands at 15 k-points) to 95 s (bands at 54 k-points) on 16 vCPUs (Intel Xeon), summing to 4.2 min.", "Together these used 2.9 vCPU-hours."]}}